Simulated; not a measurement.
{"formula": "Mg2FeWO6", "space_group": "P1", "property": "magnetic ordering temperature, exchange couplings and magnons", "method": {"name": "r²SCAN+U (U = 2.5 eV on Fe and 3 eV on W) fit to collinear orders' energies, with a classical Monte Carlo", "program": "The DFT code and UppASD 6.0.2", "known_error": "On oxides and fluorides with a U it was mostly too low, and came within a quarter of the measured ordering temperature for 7 of 9 in our first test but only 1 of 11 in a second, where it gave 0.1 to 2 times the measured one, and it was far too high for a ferromagnetic iodide."}, "notes": ["These values belong to the calculated collinear order, which may well not be the real one, and another order would have others.", "The couplings are from the energies of collinear orders, with the relaxed crystal held. 38 runs were made, in cells of up to 40 atoms. The k-meshes have 24 to 60 points.", "The model leaves out anisotropy, which can hold a collinear order against a small gain.", "The Curie–Weiss temperature is much rougher than an ordering temperature, and can have the wrong sign where couplings compete.", "A coupling's neighbours are the number of such pairs that an atom of its first site has, on average.", "With the same couplings, quantum spins S would have mean-field and Curie–Weiss temperatures (S + 1)/S times as large as these classical ones.", "With a U the couplings and magnons may still be too strong. Classical spins order too low, which can hide that in the temperature.", "The values leave out spin–orbit coupling.", "The remaining notes are on the crystal's structure and ground state.", "In our tests on oxides, the gap in r²SCAN with a U missed measured ones by 0.5 eV on average, and was about as often too wide as too narrow.", "r²SCAN+U can choose the wrong magnetic order, or give one to a crystal that really has none."], "caution": "Some of these results are doubtful; see the notes after them.", "structure": {"cell": {"a": 5.147, "b": 5.157, "c": 5.49, "alpha": 117.08, "beta": 91.11, "gamma": 119.55}, "sites": [["Mg", "1a", 0, 0, 0], ["Mg", "1a", 0.5005, 0.9989, 0.4988], ["Fe", "1a", 0.2173, 0.4319, 0.6424], ["W", "1a", 0.7028, 0.4068, 0.1113], ["O", "1a", 0.0721, 0.8627, 0.302], ["O", "1a", 0.3221, 0.9389, 0.8347], ["O", "1a", 0.4413, 0.5152, 0.3039], ["O", "1a", 0.6076, 0.5124, 0.8243], ["O", "1a", 0.8052, 0.2397, 0.313], ["O", "1a", 0.8954, 0.2208, 0.8297]], "relaxed_in": "r²SCAN+U (U = 2.5 eV on Fe and 3 eV on W)", "starting_structure": "a calculated one from the Alexandria database"}, "values": {"neel_temperature_K": null, "mean_field_temperature_K": null, "curie_weiss_temperature_K": -12, "model_keeps_the_order": false, "magnon_bandwidth_meV": null, "mean_spins_with_what_they_induce_μB": {"Fe": 4.0}, "chief_couplings": [{"pair": "Fe–Fe", "distance_Å": 5.15, "neighbours": 2, "spins": "parallel", "J_meV": -0.26}, {"pair": "Fe–Fe", "distance_Å": 5.15, "neighbours": 2, "spins": "parallel", "J_meV": -0.21}, {"pair": "Fe–Fe", "distance_Å": 5.19, "neighbours": 2, "spins": "parallel", "J_meV": 0.16}, {"pair": "Fe–Fe", "distance_Å": 5.49, "neighbours": 2, "spins": "opposed", "J_meV": -0.45}, {"pair": "Fe–Fe", "distance_Å": 5.49, "neighbours": 2, "spins": "opposed", "J_meV": -0.27}, {"pair": "Fe–Fe", "distance_Å": 5.56, "neighbours": 2, "spins": "opposed", "J_meV": -0.29}, {"pair": "Fe–Fe", "distance_Å": 7.45, "neighbours": 2, "spins": "opposed", "J_meV": -0.22}, {"pair": "Fe–Fe", "distance_Å": 7.6, "neighbours": 2, "spins": "opposed", "J_meV": -0.2}, {"pair": "Fe–Fe", "distance_Å": 7.62, "neighbours": 2, "spins": "opposed", "J_meV": 0.17}, {"pair": "Fe–Fe", "distance_Å": 8.9, "neighbours": 2, "spins": "parallel", "J_meV": -0.01}, {"pair": "Fe–Fe", "distance_Å": 8.95, "neighbours": 2, "spins": "parallel", "J_meV": -0.01}]}, "ground_state": {"method": "r²SCAN+U", "program": "dft", "energy_above_hull_meV_per_atom": 30, "magnetic_order": "antiferromagnetic"}, "notes_on_the_results": {"notes": ["Some of its fitted couplings may be false, so none of these values can be relied on.", "They are fitted to E = −Σ J e·e over pairs of unit vectors, so a positive J favours parallel spins. There are 16 couplings, out to 9.2 Å, which take in those of longer bonds. Of the couplings, 5 are too small to tell from none, and taken as none. The fit misses the energies by 0.01 meV per spin, where those energies span 2.5 meV per spin.", "All of one atom's couplings add up to: Fe +1.89 meV. In such a sum each counts as positive where it favours this order. In the model, parallel spins lie 2.5 meV per spin above this order, with the structure held.", "Cooled in UppASD, the model ends in a spiral or canted state, 0.09 meV per spin below this order. That gain is 8.9% of the cooled state's energy. In that state the Fe–Fe pairs at 5.15 Å that are parallel in this order have a mean cosine of +0.38, and the Fe–Fe pairs at 7.62 Å that are opposed in this order have a mean cosine of +0.42.", "In a classical Monte Carlo (UppASD) the cooled state orders at 5.0 K, against 7.9 K in mean field. Since that state isn't the collinear order that was calculated, neither of its temperatures is given as a value.", "The fit has strong couplings of opposite signs at about 7.6 Å. They may stand in for a longer bond that it lacks, in which case its ordering temperature and magnons may be far off.", "The remaining notes are on the crystal's structure and ground state.", "The lowest calculated mixture of competing phases rests on the fitted energy of Fe, with which that metal's compounds are usually off by 0.1 eV for each of its atoms, and seldom by over 0.3. Alloys and other metal-rich compounds of Fe are left out in r²SCAN+U, and one of them might lower the mixture."]}, "run_times": {"this_property": ["r²SCAN+U single point, 38 runs (spin-polarised): from 13 s (20 atoms, 48 k-points) to 51 s (40 atoms, 30 k-points) on 16 vCPUs (AMD EPYC), summing to 19 min.", "UppASD, classical Heisenberg Monte Carlo temperature scan with the model's ground state (2 spins and 22 couplings per cell, supercells of some thousands of spins): 14 s on 16 vCPUs (Intel Xeon).", "Together these used 5.2 vCPU-hours."]}}